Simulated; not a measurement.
{"formula": "TiV3N4", "space_group": "Pm-3m", "property": "orbital make-up of the electronic states", "method": {"name": "r²SCAN, with Löwdin's projections of the states", "program": "our DFT code", "known_error": "In our tests on 61 crystals, our DFT code and VASP agreed within 0.05 eV on a centre and 1 point on a share nine times in ten, but another choice of orbitals often changes a share by 10 to 60% of itself, and typically moves a centre by 0.1 eV, or by 0.3 for an early metal's d and 0.7 for a metal's p."}, "notes": ["Our DFT code projects the states on free atoms' orbitals, made orthogonal by Löwdin's method, and our own script averages over energy, so counts and shares are approximate.", "A shell's centre is the mean energy of the middle 80% of its filled states, over all its element's atoms, and its marks are the means around their 10% and 90% points. Its count includes its share of the bonds, so a formally empty shell has one too.", "What a shell has below the lowest energy that is counted, as in the 2s bands of N, O and F, is left out, so its count can be short.", "Energies are from the Fermi level, and states are counted down to −12 eV. A shell may have gaps between its marks, so its centre is a mean and needn't be a level. Weight in a distant band can pull a mark far out, and the centre too.", "Densities of states are of both spins, and are converged to about 5%, except beside narrow peaks and in dips. Those at the Fermi level are averaged over about 0.1 eV, so beside a steep edge they take in its tail.", "The rest of the states lies in shells that aren't named, such as most elements' outer s, or in no orbital, as between the atoms. Most metals' empty p shells aren't projected on, so their neighbours' counts and shares take in part of that weight.", "The remaining notes are on the crystal's structure and ground state.", "r²SCAN can give a metal moments that are too large, or that the real one lacks, and can choose the wrong order."], "caution": "The crystal's structure or ground state is in some doubt; see the notes after the results.", "structure": {"cell": {"a": 4.18}, "sites": [["Ti", "1a", 0, 0, 0], ["V", "3c", 0, 0.5, 0.5], ["N", "1b", 0.5, 0.5, 0.5], ["N", "3d", 0.5, 0, 0]], "relaxed_in": "r²SCAN", "starting_structure": "an ordered model of a disordered alloy, made by putting other elements into a structure from the Materials Project or the Crystallography Open Database and relaxing it with the learned potential PET-OMat"}, "values": {"filled_shells": {"Ti 3d": {"electrons_per_atom": 2.4, "centre_eV": -4.58, "lower_mark_eV": -7.1, "upper_mark_eV": -0.9}, "V 3d": {"electrons_per_atom": 3.4, "centre_eV": -3.16, "lower_mark_eV": -6.5, "upper_mark_eV": -0.3}, "N 2p": {"electrons_per_atom": 4.2, "centre_eV": -5.46, "lower_mark_eV": -7.2, "upper_mark_eV": -3.0}}, "states_at_the_fermi_level_per_eV_per_atom": 0.49, "mean_states_per_eV_per_atom_in_ranges_from_the_fermi_level": {"−1.5 to 0 eV": 0.46, "−0.3 to 0 eV": 0.52, "0 to 0.3 eV": 0.53, "0 to 1.5 eV": 0.69}, "shares_at_the_fermi_level_percent": {"V 3d": 81, "N 2p": 14, "Ti 3d": 4, "the rest": 1}, "states_at_the_fermi_level_per_eV_per_atom_of_its_element": {"Ti 3d": 0.15, "V 3d": 1.05, "N 2p": 0.14}}, "ground_state": {"method": "r²SCAN", "program": "our DFT code", "energy_above_hull_meV_per_atom": 70, "magnetic_order": "antiferromagnetic"}, "notes_on_the_results": {"notes": ["Within 1.5 eV of the Fermi level the density of states, per eV and atom and averaged over about 0.1 eV, is highest (1.24) at +1.40 eV. Within 1.5 eV of the Fermi level it is lowest (0.34) at the lower end of that range.", "The remaining notes are on the crystal's structure and ground state.", "In its magnetic order, a distortion strains the crystal by up to 0.5%, which is averaged out in the structure that is given."]}, "run_times": {"this_property": ["Our DFT code, r²SCAN single point with density of states (16 atoms, 8×8×8 k-mesh, 14×14×14 k-mesh for the density of states, spin-polarised): 46 s on 16 vCPUs (AMD EPYC)."]}}